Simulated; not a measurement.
{"film": "amorphous In–Ga–Zn oxide (In:Ga:Zn = 1:3:2)", "defect": "an added water molecule", "series": "Water molecules in amorphous In–Ga–Zn oxide (In:Ga:Zn = 1:3:2), from site to site", "method": "Plane-wave PAW DFT in our DFT code, at the one k-point (¼, ¼, ¼) and at the film's own fixed lattice. r²SCAN found the structures, with the middle of a smooth cutoff at 330 eV in the searches and then at 540 eV. HSE06, DD-PBE0 and HISS are single points at those structures, at 510 eV. DD-PBE0 has 1/ε∞ = 0.294 of exact exchange, by the film's calculated ε∞, and HISS is a double range-separated hybrid. An even number of electrons was relaxed without spin, and then tested for a lower magnetic state in r²SCAN, but not in the hybrids. \"HSE06, relaxed\" is no single point, but has each structure converged again in HSE06. At each charge DFT relaxed starting structures about the site. Where a first round of those gave a form of the wanted sort, with an even number of electrons, a learned potential proposed more. The lowest form of that sort was taken, which needn't be the lowest in the cell. Where hops were searched, it then settled, step by step, into any lower minimum that it reaches with its charge kept, either over less than 0.2 eV or, if that minimum is no hop away, by a way no higher than its lowest hop. The film wasn't annealed about it. Only the neutral molecule was searched, whole or split into two hydroxyls. For those, each H in turn was also tried on every O within 6 Å of the chosen one, so they needn't be neighbours. The first starts lay within about 3.5 Å of the chosen O, and were followed wherever they relaxed to. No dispersion correction was added, which would lower a molecule's energy in the film. Its turning and rattling are treated as harmonic vibrations, which is crude in a wide void. A formation energy counts from the free molecule at rest. The edges are from a 2×2×2 mesh through Γ. Electrons that spread over more than a quarter of the atoms are the band's, and give no value. Atoms' charges and spins, lengths and harmonic wavenumbers are r²SCAN's, the last with all but the defect's own atoms held. A free energy adds the ideal gases, those atoms' modes and an O₂'s spin states, less the chosen O's three modes for each O of the film that those atoms include or replace, and no other change in the film's vibrations or edges. To see whether the glass itself had relaxed, each of r²SCAN's forms was undone and relaxed, which can miss a gain. A form one hop away wasn't, and may include one. It's the end of a hop that was recorded, and others may end lower. In, Ga and Zn count as bonded to O, F or N within 2.65, 2.35 and 2.5 Å, and to Cl within 0.35 more. Two anions are bonded within 2.1 Å, or 2.3 with Cl. A metal's count of O leaves out an added O₂. Its bond to O is broken or made if it passes that length by 0.15 Å on both sides. Coordinates are in Å from the middle of the defect's anions, or from the O that has most of a lone hole, as are a form's distances to the chosen site and to other forms. The film's change leaves out any atom that is added or taken out, with its bonds.", "film's_making": "The film is modelled by 8 cubic, periodic and stoichiometric cells of 168 atoms, with no surface and no hydrogen of their own. A learned potential cooled each from a melt, at 10 K/ps from 1,900 to 700 K, at no pressure. r²SCAN relaxed the cells to zero pressure, though a cube keeps a shear stress of about 1 GPa, and aged them: it put a vacancy (neutral, and +2) or a proton at each O, or a hydride beside each metal atom, relaxed, undid that and relaxed again, and kept any form that was over 0.04 eV lower with no O–O or metal–metal bond. A wider search can still find lower ones. A sputtered or ALD film isn't made so, and its structure may differ.", "known_errors": "At 30 sites of ten such defects in three compositions, r²SCAN's search was repeated with up to twice the starts and other random shakes. Of their 55 forms, 51 kept their energy within 0.05 eV. The other four differed by 0.3 to 0.5 eV (20 to 35% of r²SCAN's mean gap), two each way, so a search can miss a lower form. In cells four times as large, relaxed again in r²SCAN at the lower cutoff and with no new search, 55 formation energies moved by 0.13 eV, and 39 levels by 0.12 (root mean squares; both about 9% of that gap). Those of charged added O, of two holes and of two trapped electrons moved by up to 0.5. At the same structures, 16 r²SCAN levels differed in VASP by 0.04 eV, and 47 formation energies by 0.08 (root mean squares; 3 and 6% of that gap).", "lab_check": "No energy or level of this defect in an amorphous film was compared with a measurement, so those and their trends with composition are unchecked. In crystals, the enthalpies of making Zn(OH)₂, GaOOH and In(OH)₃ from their metals' oxides and water vapour were compared with measured ones, at 298 K and with r²SCAN's harmonic modes. HSE06's were 20% off (0.14 eV for each H₂O; a root mean square), within our bar of 0.2 eV, DD-PBE0's 19%, HISS's 18% and r²SCAN's 6%. HSE06's changes between metals were off by 97% of the measured changes (0.2 eV), which misses our bar of 50%, mostly as it binds GaOOH's water too weakly. The other hybrids' were about as far off, and r²SCAN's by 25%.", "cell": {"atoms": "In12 Ga36 Zn24 O96", "side_Å": 12.93, "film's_density_g/cm³": 5.48}, "site": "cell 7, site 107, an O that was chosen beside its cell's widest void", "cell's_gap_eV": {"r²SCAN": 1.64, "HSE06": 2.83, "DD-PBE0": 3.98, "HISS": 3.75, "HSE06, relaxed": 2.88}, "charges": [{"charge": "0", "starting_structures": "182", "it_is": "two hydroxyls", "its_anions": [{"atom": "O", "its_metals_(and_how_many_O_each_has)": "Zn at 1.94 Å (4 O), In at 2.14 Å (6 O), Zn at 2.39 Å (4 O)", "Bader_charge_e": -1.3}, {"atom": "O", "its_metals_(and_how_many_O_each_has)": "Zn at 2.04 Å (4 O), In at 2.18 Å (5 O), In at 2.42 Å (6 O)", "Bader_charge_e": -1.32}], "hydrogen": [{"nearest_O_Å": 1.006, "next_O_Å": 1.56, "between_those_O_Å": 2.55, "nearest_O's_metals": "Zn at 1.94 Å (4 O), In at 2.14 Å (6 O), Zn at 2.39 Å (4 O)", "other_H_Å": 6.597, "Bader_charge_e": 0.63}, {"nearest_O_Å": 1.017, "next_O_Å": 1.56, "between_those_O_Å": 2.52, "nearest_O's_metals": "Zn at 2.04 Å (4 O), In at 2.18 Å (5 O), In at 2.42 Å (6 O)", "other_H_Å": 6.597, "Bader_charge_e": 0.62}], "from_the_chosen_site_Å": 2.66, "film's_change": {"furthest_move": "O by 1.03 Å", "move_over_0.5_Å": "3 O and 1 Zn", "bonds_broken": "1 In–O and 1 Zn–O"}, "its_own_atoms'_wavenumbers_cm⁻¹": [2874, 2720, 1336, 1207, 981, 951, 518, 476, 414, 356, 237, 203], "formation_energy_eV": {"r²SCAN": -1.06, "HSE06": -0.76, "DD-PBE0": -0.84, "HISS": -1.03, "HSE06, relaxed": -0.77}, "to_add_for_a_free_energy_eV": {"against": "0.01 bar of H₂O", "100 °C": 0.83}, "lowest_form_of_the_other_sort": {"it_is": "a whole molecule", "its_anions": [{"atom": "O", "its_metals_(and_how_many_O_each_has)": "Ga at 1.98 Å (5 O)", "Bader_charge_e": -1.29}], "hydrogen": [{"nearest_O_Å": 0.978, "next_O_Å": 1.88, "between_those_O_Å": 2.69, "nearest_O's_metals": "Ga at 1.98 Å (5 O)", "other_H_Å": 1.576, "Bader_charge_e": 0.64}, {"nearest_O_Å": 1.008, "next_O_Å": 1.57, "between_those_O_Å": 2.53, "nearest_O's_metals": "Ga at 1.98 Å (5 O)", "other_H_Å": 1.576, "Bader_charge_e": 0.64}], "from_the_chosen_site_Å": 4.15, "film's_change": {"furthest_move": "O by 0.31 Å"}, "its_own_atoms'_wavenumbers_cm⁻¹": [3498, 2872, 1646, 937, 735, 668, 483, 280, 120], "formation_energy_eV": {"r²SCAN": -0.67, "HSE06": -0.35, "DD-PBE0": -0.38, "HISS": -0.43, "HSE06, relaxed": -0.37}, "to_add_for_a_free_energy_eV": {"against": "0.01 bar of H₂O", "100 °C": 0.84}}}], "two_hydroxyls_over_the_whole_molecule_eV": {"r²SCAN": -0.39, "HSE06": -0.42, "DD-PBE0": -0.46, "HISS": -0.6, "HSE06, relaxed": -0.4}, "note_on_the_runs": "A run of rough relaxations has up to four, with the time of all and the steps of the longest.", "run_times": ["rough r²SCAN relaxations of a search, in our DFT code, 48 runs (168 to 171 atoms): 125 to 2,848 s each on 4 vCPUs (AMD EPYC, Intel Xeon).", "relaxations with a learned potential, and not DFT (171 atoms): 7 s on one shared H100.", "r²SCAN relaxation and single point, in our DFT code, 2 runs (171 atoms): 370 to 403 s each on 8 vCPUs (Intel Xeon).", "single points in HSE06, DD-PBE0, HISS, with the search for lower states, in our DFT code, 2 runs (171 atoms): 45 to 57 s each on one H100.", "HSE06 relaxation and single point, in our DFT code, 2 runs (171 atoms): 28 to 31 s each on one H100.", "r²SCAN force constants by finite differences, in our DFT code, 3 runs (168 to 171 atoms): 274 to 878 s each on 8 vCPUs (AMD EPYC, Intel Xeon).", "the molecule H₂O in each method, with its modes, in our DFT code (3 atoms): 141 s on 8 vCPUs (AMD EPYC).", "rough r²SCAN relaxations of a search, in our DFT code (168 atoms): 10 s on one H200.", "r²SCAN relaxation and single point, in our DFT code (168 atoms): 14 s on one H200.", "single points in HSE06, DD-PBE0, HISS, with the search for lower states, in our DFT code (168 atoms): 38 s on one H200.", "HSE06 relaxation and single point, in our DFT code (168 atoms): 30 s on one H200.", "single points in r²SCAN, HSE06, DD-PBE0, HISS, with the search for lower states, in our DFT code (168 atoms): 137 s on one H200.", "single points in HSE06, with the search for lower states, in our DFT code (168 atoms): 41 s on one H200."]}